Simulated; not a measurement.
{"material": "amorphous Ta₃₉Al₃₇Zr₂₄ oxide", "family": "amorphous high-κ oxides", "design": {"base": "Zr", "second": "Al", "second_percent": 37, "third": "Ta", "third_percent": 39, "fourth": null, "fourth_percent": 0, "nitrogen": 0}, "nominal_atomic_percent": {"Al": 12.29, "O": 66.78, "Ta": 12.96, "Zr": 7.97}, "method": "One cell of this glass, which learned potentials quenched from the melt and DFT then relaxed. One cell's values scatter about the glass's. Springs kept the hot anions from pairing. So fast a quench leaves more disorder than a real glass has, and the composition may really crystallise or unmix. VASP then calculated the cells in r²SCAN+rVV10 at one k-point, without spin. A cell counts as relaxed if no force is over 0.15 eV/Å. A learned potential proposes how the ions follow a strain or a field, and directions in which it slides are pinned. That can leave one cell's modulus a fifth too high. The moduli are Voigt's averages, an upper bound. Neighbours are counted within 1.32 times the cation's usual distance to its three nearest anions, and their means are over the cations. The mean bond length averages each kind of bond's median. The formation energy is from the elements' crystals and molecules, whose runs had their own cutoff and k-meshes, with no correction. The electrons' responses are plain r²SCAN's. The spectrum is of independent electrons on a finer mesh, with the empty bands raised by HSE06's shift. Tauc's line is fitted where α is 30,000 to 200,000 per cm, and no gap is given where it ends well below the cells' lowest transitions. The index is at 633 nm, from ε∞ in a finite field, with that spectrum's dispersion.", "check_against_measurements": {"summary": "Against measurements on dense films and bulk glasses of oxides and oxynitrides, this method's mean error, and its root-mean-square error in a change, were: density 1% low and 5% (45 cases); Young's modulus 18% low and 21% (29 cases); index 1% high and 3% (34 cases); dielectric constant κ 3% low and 37% (76 cases); Tauc gap 13% low and 23% (31 cases, and 1 with no value). Over amorphous materials of all sorts, they were 1% high and 2% for 50 bond lengths, and 1% high and 13% for 53 coordination numbers. No formation energy or thermal conductivity was compared.", "properties": {"density": {"bar": "met", "least_change_taken_as_resolved": "12%"}, "Young's modulus": {"bar": "missed, with an error in a change of 21% (23% among films), against a bar of 11% and 64% for predicting no change", "least_change_taken_as_resolved": "26%"}, "refractive index": {"bar": "missed, with an error in a change of 4.1% among films, against a bar of 3.5% and 19% for predicting no change", "least_change_taken_as_resolved": "7%"}, "dielectric constant κ": {"bar": "missed, with an error in a change of 37% (45% among films), against a bar of 15% and 90% for predicting no change", "least_change_taken_as_resolved": "57%"}, "Tauc gap": {"bar": "missed, with an error in a change of 23%, against a bar of 9% and 39% for predicting no change", "least_change_taken_as_resolved": "26%"}, "mean bond length": {"bar": "missed, with an error in a change of 2.7% among films, against a bar of 2% and 22% for predicting no change", "least_change_taken_as_resolved": "4%"}, "mean coordination number": {"bar": "missed, with an error in a change of 13% (15% among films), against a bar of 10% and 69% for predicting no change", "least_change_taken_as_resolved": "17%"}}}, "atoms_in_the_cell": {"Al": 13, "O": 68, "Ta": 13, "Zr": 8}, "density_g_per_cm3": 5.911, "youngs_modulus_gpa": 107.371, "mean_coordination": 5.5, "mean_bond_length_angstrom": 1.971, "formation_energy_ev_per_atom": -3.2, "static_dielectric_constant": 15.658, "refractive_index": 2.002, "tauc_gap_ev": 4.792, "bulk_modulus_gpa": 80.394, "shear_modulus_gpa": 42.027, "electronic_dielectric_constant": 3.873, "hse06_gap_between_levels_at_gamma_ev": 4.783, "failures": [], "structure_from_the_learned_potential": {"cubic_cell_side_angstrom": 10.881, "positions_angstrom": {"Al": [[4.842, 0.575, 3.366], [10.484, 4.754, 10.384], [2.625, 2.385, 5.22], [6.443, 2.741, 7.306], [4.782, 2.346, 9.959], [7.823, 0.265, 3.637], [3.945, 8.376, 6.943], [3.056, 10.638, 5.89], [9.006, 2.34, 9.32], [4.883, 10.357, 0.333], [6.731, 1.719, 1.164], [5.822, 0.591, 5.925], [5.856, 6.824, 5.252]], "O": [[6.329, 9.882, 10.149], [5.658, 1.75, 8.588], [1.162, 4.43, 9.674], [9.322, 3.814, 5.511], [5.197, 7.1, 6.857], [4.921, 7.965, 4.284], [9.667, 8.092, 6.172], [0.978, 9.476, 10.162], [9.376, 6.193, 3.263], [3.043, 2.205, 9.758], [10.865, 7.526, 8.33], [2.773, 6.615, 6.837], [2.935, 3.917, 1.044], [5.062, 5.178, 5.155], [3.439, 3.298, 3.833], [7.329, 6.953, 9.008], [4.664, 8.535, 0.365], [1.019, 1.426, 8.968], [6.173, 10.839, 4.33], [10.195, 1.018, 5.793], [2.061, 1.102, 6.519], [0.18, 3.191, 7.583], [2.871, 3.653, 6.545], [5.117, 4.694, 2.248], [3.48, 4.597, 8.697], [3.479, 0.767, 4.483], [10.407, 5.554, 1.066], [7.202, 0.941, 6.917], [1.072, 7.877, 1.16], [5.618, 2.043, 2.746], [5.527, 2.423, 5.712], [10.064, 3.464, 2.668], [4.665, 10.144, 2.207], [8.064, 1.871, 4.305], [2.581, 8.961, 5.871], [7.253, 4.505, 3.537], [5.558, 6.279, 10.424], [8.126, 9.273, 8.005], [9.427, 5.309, 9.103], [7.884, 3.019, 1.469], [9.436, 0.842, 8.47], [1.062, 2.628, 4.398], [7.865, 1.432, 10.368], [0.302, 5.731, 6.378], [5.255, 1.208, 0.346], [0.532, 9.785, 7.216], [3.166, 10.462, 10.867], [9.745, 8.444, 2.202], [8.993, 8.294, 10.342], [1.456, 5.408, 3.019], [7.799, 5.486, 0.585], [7.736, 0.448, 1.889], [10.069, 0.881, 3.108], [5.845, 4.494, 7.696], [8.597, 9.72, 4.233], [0.34, 7.688, 4.248], [7.458, 7.214, 4.769], [1.057, 1.906, 1.334], [5.458, 3.873, 10.513], [3.396, 8.602, 8.576], [6.701, 7.856, 1.894], [2.854, 6.355, 10.572], [8.483, 6.067, 6.978], [10.329, 0.001, 0.48], [9.953, 3.064, 10.584], [7.995, 3.324, 8.235], [4.65, 10.258, 6.597], [3.888, 6.747, 1.989]], "Ta": [[8.999, 7.588, 8.081], [1.98, 3.304, 8.52], [9.081, 7.983, 4.352], [9.881, 2.288, 4.431], [4.134, 5.288, 0.577], [0.191, 0.646, 7.363], [9.848, 4.708, 7.046], [10.373, 8.988, 0.502], [5.428, 3.754, 3.758], [0.294, 6.73, 2.526], [4.966, 8.166, 2.445], [8.517, 4.744, 2.15], [4.049, 5.223, 7.017]], "Zr": [[1.544, 0.665, 10.708], [7.401, 0.11, 8.735], [9.575, 1.691, 1.386], [0.9, 7.75, 6.452], [6.727, 7.92, 10.699], [2.73, 8.322, 10.323], [1.712, 3.455, 2.571], [7.016, 5.005, 9.443]]}}, "structure_relaxed_by_dft": {"cubic_cell_side_angstrom": 10.829, "positions_angstrom": {"Al": [[4.833, 0.594, 3.331], [10.483, 4.718, 10.33], [2.614, 2.372, 5.185], [6.455, 2.711, 7.239], [4.749, 2.331, 9.892], [7.86, 0.325, 3.594], [3.939, 8.317, 6.901], [3.042, 10.59, 5.884], [9.014, 2.32, 9.248], [4.891, 10.269, 0.344], [6.675, 1.789, 1.098], [5.812, 0.568, 5.869], [5.856, 6.774, 5.264]], "O": [[6.362, 9.793, 10.155], [5.642, 1.747, 8.525], [1.169, 4.423, 9.536], [9.238, 3.866, 5.462], [5.2, 7.041, 6.874], [4.862, 7.909, 4.342], [9.623, 8.018, 6.149], [0.971, 9.461, 10.081], [9.371, 6.172, 3.263], [3.022, 2.131, 9.689], [10.797, 7.492, 8.329], [2.774, 6.579, 6.838], [2.944, 3.852, 1.004], [5.041, 5.142, 5.161], [3.43, 3.282, 3.812], [7.28, 6.922, 8.971], [4.673, 8.443, 0.384], [0.981, 1.419, 8.931], [6.179, 10.813, 4.27], [10.085, 1.047, 5.77], [2.053, 1.116, 6.512], [0.115, 3.102, 7.526], [2.823, 3.637, 6.513], [5.095, 4.705, 2.257], [3.527, 4.471, 8.669], [3.482, 0.77, 4.478], [10.363, 5.514, 1.057], [7.185, 0.939, 6.858], [1.067, 7.849, 1.133], [5.58, 2.067, 2.691], [5.502, 2.416, 5.659], [10.017, 3.461, 2.646], [4.632, 10.098, 2.205], [7.973, 1.96, 4.267], [2.572, 8.914, 5.846], [7.225, 4.554, 3.534], [5.494, 6.204, 10.3], [8.034, 9.246, 7.906], [9.354, 5.236, 9.098], [7.842, 3.093, 1.412], [9.375, 0.779, 8.457], [1.045, 2.584, 4.36], [7.821, 1.485, 10.305], [0.309, 5.678, 6.386], [5.22, 1.177, 0.314], [0.514, 9.726, 7.14], [3.166, 10.367, 0.012], [9.691, 8.42, 2.191], [8.934, 8.265, 10.256], [1.487, 5.38, 3.014], [7.723, 5.633, 0.612], [7.672, 0.519, 1.85], [9.897, 0.863, 3.125], [5.867, 4.458, 7.647], [8.546, 9.701, 4.246], [0.379, 7.672, 4.234], [7.433, 7.188, 4.748], [1.057, 1.847, 1.377], [5.508, 3.798, 10.51], [3.383, 8.571, 8.529], [6.63, 7.793, 1.996], [2.83, 6.303, 10.526], [8.397, 6.031, 6.973], [10.255, 0.009, 0.469], [9.961, 3.029, 10.525], [8.012, 3.289, 8.142], [4.649, 10.201, 6.567], [3.802, 6.712, 2.005]], "Ta": [[8.927, 7.594, 8.05], [1.959, 3.224, 8.423], [9.048, 7.97, 4.32], [9.81, 2.346, 4.412], [4.125, 5.261, 0.591], [0.154, 0.641, 7.317], [9.764, 4.684, 7.043], [10.319, 8.952, 0.476], [5.45, 3.734, 3.765], [0.332, 6.709, 2.529], [4.887, 8.128, 2.497], [8.474, 4.787, 2.115], [4.058, 5.19, 7.011]], "Zr": [[1.563, 0.654, 10.663], [7.326, 0.123, 8.711], [9.506, 1.691, 1.367], [0.901, 7.699, 6.442], [6.705, 7.792, 10.734], [2.712, 8.278, 10.278], [1.723, 3.427, 2.547], [7.005, 4.966, 9.366]]}}, "run_times": ["melt and quench on the learned potential PET-MAD-S 1.6 (with VASP's single points, to correct its pressure), 6 runs (96 to 103 atoms): 7,172 to 8,355 s each on 4 vCPUs (AMD EPYC).", "r²SCAN+rVV10 relaxation in VASP, 6 runs (96 to 103 atoms): 369 to 937 s each on 16 vCPUs (AMD EPYC).", "r²SCAN response to a field in VASP, 4 runs (96 to 103 atoms): 1,118 to 2,186 s each on 16 vCPUs (AMD EPYC, Intel Xeon).", "r²SCAN+rVV10 force constants in VASP, 4 runs (96 to 103 atoms): 511 to 728 s each on 16 vCPUs (AMD EPYC, Intel Xeon).", "r²SCAN+rVV10 elastic constants in VASP, 6 runs (96 to 103 atoms): 882 to 1,330 s each on 16 vCPUs (AMD EPYC).", "HSE06 levels in VASP, 4 runs (96 to 103 atoms): 130 to 225 s each on 16 vCPUs (AMD EPYC, Intel Xeon).", "r²SCAN optical spectrum in VASP, 4 runs (96 to 103 atoms): 420 to 864 s each on 16 vCPUs (AMD EPYC, Intel Xeon)."]}